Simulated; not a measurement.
{"formula": "LaAg3Se3", "space_group": "R-3", "property": "effective masses", "method": {"name": "r²SCAN+rVV10 without spin–orbit coupling or phonons, as the bare bands' conductivity masses, averaged over each edge's carriers at 300 K", "program": "The DFT code and BoltzTraP2 26.3.1", "known_error": "In our tests against HSE06 with spin–orbit coupling, r²SCAN's mean masses were 8% off for the electrons of 12 semiconductors and 13% off for the holes of nine, which were mostly too light."}, "notes": ["A carrier's mass is the harmonic mean over directions.", "The distance to the next band is the least at one k-point, among the states within 0.1 eV of the edge.", "Spin–orbit coupling splits a degenerate valence top, and can make the holes' density-of-states mass lighter.", "The remaining notes are on the crystal's structure and ground state.", "r²SCAN+rVV10 puts Cu's and Ag's filled d levels too high, so such a compound's gap is typically 0.6 to 1.1 eV too narrow, and can close."], "values": {"electron_mass_mₑ": 0.21, "electron_masses_by_direction_mₑ": {"in the ab plane": 0.22, "along c": 0.2}, "electron_density_of_states_mass_mₑ": 0.2, "effective_density_of_conduction_states_at_300_K_per_cm3": 2.3e+18, "conduction_bottom_at": "Γ", "distance_to_the_next_conduction_band_eV": 1.21, "hole_mass_mₑ": 0.8, "hole_masses_by_direction_mₑ": {"in the ab plane": 0.68, "along c": 1.2}, "hole_density_of_states_mass_mₑ": 1.5, "effective_density_of_valence_states_at_300_K_per_cm3": 4.7e+19, "valence_top_at": "Γ", "distance_to_the_next_valence_band_eV": 0.0}, "structure": {"cell": {"a": 7.509, "c": 21.143}, "sites": [["Ag", "18f", 0.0031, 0.3497, 0.3731], ["La", "6c", 0, 0, 0.1664], ["Se", "18f", -0.0064, 0.3338, 0.9101]], "relaxed_in": "r²SCAN+rVV10", "starting_structure": "a calculated one, made by putting other elements into a structure from the Materials Project or the Crystallography Open Database and relaxing it with the learned potential PET-OMat"}, "ground_state": {"method": "r²SCAN+rVV10", "program": "dft", "energy_above_hull_meV_per_atom": 34, "magnetic_order": "none"}, "notes_on_the_results": {"notes": ["Two bands meet at the valence top."]}, "run_times": {"this_property": ["r²SCAN+rVV10 single point with band energies, 6 runs (14 atoms, 3×3×3 k-mesh): from 7 s (bands at 35 k-points) to 32 s (bands at 270 k-points) on 16 vCPUs (AMD EPYC), summing to 2.3 min.", "BoltzTraP2, band interpolation and Boltzmann transport (14 atoms, 4 bands, 663 irreducible k-points): 23 s on 4 vCPUs (AMD EPYC).", "Together these used 39 vCPU-minutes."]}}